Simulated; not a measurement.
{"formula": "BiMnNbO5", "space_group": "P-1", "property": "relaxed structure and formation energy", "method": {"name": "r²SCAN+U (U = 1.7 eV on Mn)", "program": "dft", "known_error": "On oxides and halides with a U in our tests, it missed measured formation enthalpies by 0.03 eV per atom and volumes by 1% on average. Its competing phases and elements may have used any of our builds. Put on one zero, their energies agreed within 0.13 meV per atom in nine of ten, but about one magnetic run in fifty ended in another state."}, "notes": ["The values with spin–orbit coupling rest on a further run, with no atom moved and the spins started along c. All the others leave it out. In our tests on four compounds of Pb, formation energies lay 0.12 eV per atom below measured enthalpies on average without the coupling, and 0.03 below with it.", "The hull is built from a list of measured and predicted phases of these elements, in the same method. Most of those were relaxed by a learned potential and then loosely by DFT, which in a few left the potential's cell as it was.", "The energies of the metals with a U, and of O₂, F₂ and Cl₂, each have a shift that is fitted to measured formation enthalpies.", "A label such as O1 counts that element's sites, in the structure's order.", "Our list of phases has no other structure of this formula, so none was compared.", "Its gap is called direct or indirect in the zone of the magnetic cell, which is twice as large as the crystal's primitive cell and folds its bands.", "In our tests on oxides, the gap in r²SCAN with a U missed measured ones by 0.5 eV on average, and was about as often too wide as too narrow.", "With spin–orbit coupling a gap in r²SCAN+U is usually too narrow, so it needn't be nearer the real one than the gap without.", "r²SCAN+U can choose the wrong magnetic order, or give one to a crystal that really has none."], "caution": "Some of these results are doubtful; see the notes after them.", "values": {"formation_energy_eV_per_atom": -2.259, "energy_above_hull_meV_per_atom": 48, "band_gap_eV": 2.9, "gap_is_direct": false, "least_direct_gap_eV": 2.93, "density_g_per_cm3": 5.94, "volume_Å3_per_atom": 15.27, "magnetic_order": "antiferromagnetic", "kind_of_order_is_decided_in_this_method": true, "net_moment_μB_per_formula_unit": 0.0, "formation_energy_with_spin_orbit_eV_per_atom": -2.203, "band_gap_with_spin_orbit_eV": 2.64, "dimensions_of_bonding": 3, "is_polar": false, "nearest_neighbours_Å": {"Nb–O": 1.81, "Bi–O": 2.1, "Mn–O": 2.11}, "neighbours": {"Bi": "5 O at 2.10 to 2.36 Å", "Mn": "6 O at 2.11 to 2.30 Å [MnO₆ octahedron, angles 78 to 102°]", "Nb": "4 O (1 at 1.81 and 3 at 1.87 Å) [NbO₄ tetrahedron]", "O1, O2 and O5": "1 Nb at 1.87 Å, 1 Mn at 2.17 to 2.26 Å and 1 Bi at 2.32 to 2.36 Å", "O3": "2 Bi at 2.10 and 2.27 Å and 2 Mn at 2.15 and 2.30 Å", "O4": "1 Nb at 1.81 Å and 1 Mn at 2.11 Å (Nb–O–Mn 125°)"}, "shortest_distances_of_other_pairs_Å": {"Mn–Mn": 3.38, "Bi–Mn": 3.41, "Bi–Bi": 3.43, "Mn–Nb": 3.49, "Bi–Nb": 3.7}, "lowest_mixture_of_other_formulas": [{"formula": "BiNbO4", "space_group": "Pnna", "share_of_atoms": 0.635, "formation_energy_eV_per_atom": -2.403, "structure_is_from": "the Materials Project"}, {"formula": "Mn3O4", "space_group": "I4_1/amd", "share_of_atoms": 0.202, "formation_energy_eV_per_atom": -2.061}, {"formula": "Mn4Nb2O9", "space_group": "P-3c1", "share_of_atoms": 0.144, "formation_energy_eV_per_atom": -2.533, "structure_is_from": "the Materials Project"}, {"formula": "Bi", "share_of_atoms": 0.019}], "energy_above_that_mixture_meV_per_atom": 48}, "structure": {"cell": {"a": 5.435, "b": 7.114, "c": 7.24, "alpha": 109.85, "beta": 107.92, "gamma": 95.36}, "sites": [["Bi", "2i", 0.0909, 0.2492, 0.0295], ["Mn", "2i", 0.3318, 0.8707, 0.7385], ["Nb", "2i", 0.3417, 0.3147, 0.6091], ["O", "2i", 0.0778, 0.2827, 0.3559], ["O", "2i", 0.2242, 0.1565, 0.7384], ["O", "2i", 0.2623, 0.0009, 0.0511], ["O", "2i", 0.3693, 0.7613, 0.4403], ["O", "2i", 0.4546, 0.5925, 0.7894]], "relaxed_in": "r²SCAN+U (U = 1.7 eV on Mn)", "before_relaxation": {"source": "a calculated one from the Open Quantum Materials Database", "space_group": "P-1", "cell": {"a": 5.391, "b": 7.034, "c": 7.112, "alpha": 109.76, "beta": 109.19, "gamma": 94.42}, "sites": [["Bi", "2i", 0.0736, 0.2497, 0.0146], ["Mn", "2i", 0.326, 0.8603, 0.7345], ["Nb", "2i", 0.3459, 0.3175, 0.6171], ["O", "2i", 0.081, 0.2975, 0.3563], ["O", "2i", 0.2089, 0.1421, 0.7273], ["O", "2i", 0.2654, 0.0026, 0.0589], ["O", "2i", 0.3482, 0.7522, 0.4225], ["O", "2i", 0.4509, 0.5959, 0.8135]]}}, "notes_on_the_results": {"notes": ["DFT reaches this structure both by itself and after a learned potential has taken the relaxation's first steps. No distortion of lower symmetry was looked for, except any that an order of spins or orbitals brings, so the crystal may be unstable against one.", "Through its 5 O, Bi shares edges with 1 Bi and 3 Mn, and corners with 1 Mn and 3 Nb. Through its 6 O, Mn shares edges with 3 Bi and 1 Mn, and corners with 1 Bi and 4 Nb. Through its 4 O, Nb shares corners with 3 Bi and 4 Mn.", "The formation energy is relative to rhombohedral Bi, Mn's fitted energy, bcc Nb and O₂'s fitted energy.", "Occupations of the d shells' natural orbitals, out of 1 for each spin, with U = 1.7 eV on Mn: Mn, majority 1.00 × 2, 0.99, 0.98 × 2 and minority 0.09, 0.08, 0.03 × 2, 0.02.", "Its band edges weren't searched for again with spin–orbit coupling, so its gap with that may be too wide."]}, "run_times": {"relaxation_and_ground_state": ["The learned potential PET-OMat, first guess at the structure, which DFT may not use (16 atoms): 11 s on 4 vCPUs (AMD EPYC).", "r²SCAN+U single point, 24 runs (spin-polarised): from 7 s (16 atoms, 48 k-points, light settings) to 43 s (32 atoms, 105 k-points) on 16 vCPUs (AMD EPYC), summing to 5.5 min.", "r²SCAN+U relaxation, 2 runs (16 atoms, spin-polarised): 15 s (36 k-points, 6 steps) and 19 s (48 k-points, 7 steps) on 16 vCPUs (AMD EPYC).", "r²SCAN+U single point with band energies, 4 runs (32 atoms, spin-polarised): from 20 s (18 k-points, bands at 15 k-points) to 74 s (105 k-points, bands at 77 k-points) on 16 vCPUs (AMD EPYC), summing to 3.5 min.", "r²SCAN+U+SOC single point with band energies (32 atoms, 18 k-points, bands at 15 k-points): 65 s on 16 vCPUs (AMD EPYC).", "Together these used 2.8 vCPU-hours."]}}